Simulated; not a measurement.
{"formula": "Cu2HgGeSe2S2", "space_group": "Fmm2", "property": "phonon spectrum", "method": {"name": "harmonic phonons by finite displacements in r²SCAN", "program": "The DFT code for the forces and phonopy 4.13 for the dynamical matrices, with our own scripts for the force constants, their interpolation and the sums", "known_error": "In our tests of r²SCAN on insulators without moments, the highest optical frequency at Γ, without any longitudinal shift, was typically 1.3% from the measured one (91 crystals) and the entropy at 298 K 1.2% (62), with nine in ten within about 6 and 4%, but one soft polar mode was 30% too low. Those tests had phonopy's usual interpolation, and not this one, which hasn't been tested against measurement. It's least sure for the softest sound waves, which it can make too stiff or too soft, and so for the displacements, above all in layers, chains or molecules."}, "notes": ["The force constants are from frozen waves at 5 distinct wavevectors, on a superlattice that is at least 11 Å across.", "The sums over the modes are given whether or not the crystal survives to each temperature, and leave out anharmonicity and thermal expansion.", "An instability between the calculated wavevectors could be missed, as could a weak one to a uniform strain.", "The Debye temperature is that of a Debye spectrum with the same mean frequency, and can lie far from the usual one, which rests on the sound waves.", "Wavevectors q are in the reciprocal axes of the conventional cell.", "The values leave out spin–orbit coupling.", "The remaining notes are on the crystal's structure and ground state.", "r²SCAN puts Cu's and Ag's filled d levels too high, so such a compound's gap is typically 0.6 to 1.1 eV too narrow, and can close."], "caution": "Some of these results are doubtful; see the notes after them.", "values": {"has_imaginary_modes": false, "highest_frequency_cm-1": 352, "optical_frequencies_at_gamma_cm-1": [34, 42, 50, 69, 97, 99, 132, 139, 142, 176, 178, 180, 183, 233, 238, 253, 253, 261, 288, 334, 338], "frequencies_at_zone_boundary_cm-1": {"q = (0, 0, 1)": [27, 35, 41, 52, 61, 62, 83, 97, 112, 118, 141, 150, 171, 182, 182, 182, 220, 225, 246, 266, 280, 288, 339, 347], "q = (1, 0, 0)": [32, 37, 37, 46, 60, 64, 74, 85, 129, 130, 132, 148, 165, 173, 180, 181, 228, 237, 257, 260, 265, 297, 331, 352], "q = (0, 1, 0)": [34, 34, 38, 41, 62, 63, 81, 84, 123, 130, 142, 147, 168, 175, 183, 183, 227, 227, 249, 258, 266, 296, 332, 347], "q = (1/2, 1/2, 1/2)": [34, 39, 46, 59, 66, 74, 87, 93, 112, 126, 138, 144, 161, 179, 183, 188, 220, 225, 251, 269, 276, 288, 332, 347]}, "dispersion_cm-1": {"(ζ, 0, 0)": {"ζ = 0": [0, 0, 0, 34, 42, 50, 69, 97, 99, 132, 139, 142, 176, 178, 180, 183, 233, 238, 253, 253, 261, 288, 334, 338], "ζ = 1/4*": [19, 21, 35, 43, 46, 56, 69, 94, 99, 132, 140, 142, 173, 177, 180, 185, 226, 238, 255, 257, 262, 290, 333, 340], "ζ = 1/2*": [32, 35, 38, 46, 66, 67, 79, 84, 100, 132, 142, 144, 169, 177, 179, 185, 221, 237, 258, 262, 264, 293, 332, 344], "ζ = 3/4*": [35, 36, 38, 53, 56, 72, 73, 86, 114, 132, 138, 147, 166, 175, 179, 183, 224, 237, 259, 260, 265, 296, 332, 349], "ζ = 1": [32, 37, 37, 46, 60, 64, 74, 85, 129, 130, 132, 148, 165, 173, 180, 181, 228, 237, 257, 260, 265, 297, 331, 352]}, "(0, ζ, 0)": {"ζ = 0": [0, 0, 0, 34, 42, 50, 69, 97, 99, 132, 139, 142, 176, 178, 180, 183, 233, 238, 253, 253, 261, 288, 334, 338], "ζ = 1/4*": [19, 22, 35, 36, 55, 58, 69, 97, 98, 132, 141, 141, 171, 178, 182, 185, 231, 233, 250, 260, 267, 284, 334, 339], "ζ = 1/2*": [31, 34, 38, 43, 68, 69, 89, 90, 96, 132, 141, 145, 164, 177, 184, 187, 227, 228, 249, 267, 274, 279, 334, 341], "ζ = 3/4*": [34, 37, 41, 42, 65, 72, 76, 89, 113, 131, 142, 147, 165, 176, 184, 185, 226, 227, 250, 263, 267, 292, 333, 345], "ζ = 1": [34, 34, 38, 41, 62, 63, 81, 84, 123, 130, 142, 147, 168, 175, 183, 183, 227, 227, 249, 258, 266, 296, 332, 347]}, "(0, 0, ζ)": {"ζ = 0": [0, 0, 0, 34, 42, 50, 69, 97, 99, 132, 139, 142, 176, 178, 180, 183, 233, 238, 253, 253, 261, 288, 334, 338], "ζ = 1/4*": [15, 17, 28, 36, 44, 53, 68, 96, 99, 133, 139, 143, 175, 179, 180, 183, 231, 233, 251, 257, 265, 288, 335, 339], "ζ = 1/2*": [23, 28, 40, 43, 49, 65, 70, 91, 98, 137, 137, 146, 174, 180, 181, 182, 226, 229, 248, 262, 272, 288, 336, 342], "ζ = 3/4*": [26, 33, 41, 50, 58, 62, 86, 94, 97, 129, 140, 149, 172, 181, 182, 182, 221, 226, 247, 266, 278, 288, 338, 345], "ζ = 1": [27, 35, 41, 52, 61, 62, 83, 97, 112, 118, 141, 150, 171, 182, 182, 182, 220, 225, 246, 266, 280, 288, 339, 347]}}, "density_of_states": {"bin_width_cm-1": 20, "percent_of_modes": [0, 9, 8, 9, 8, 2, 8, 5, 8, 8, 1, 8, 4, 8, 4, 0, 4, 4]}, "mean_frequency_cm-1": 163, "mean_frequency_by_element_cm-1": {"Cu": 114, "Hg": 57, "Ge": 194, "Se": 158, "S": 255}, "debye_temperature_of_the_mean_frequency_K": 312, "widest_gap_cm-1": 34, "branch_groups": [{"branches": 12, "range_cm-1": [0, 150], "kinetic_energy_percent": {"Cu": 41, "Hg": 23, "Se": 17, "Ge": 12}}, {"branches": 4, "range_cm-1": [161, 189], "kinetic_energy_percent": {"Se": 72, "Cu": 19}}, {"branches": 2, "range_cm-1": [218, 239], "kinetic_energy_percent": {"S": 56, "Se": 26, "Ge": 13}}, {"branches": 4, "range_cm-1": [246, 297], "kinetic_energy_percent": {"S": 64, "Ge": 16, "Se": 13}}, {"branches": 2, "range_cm-1": [331, 352], "kinetic_energy_percent": {"S": 71, "Ge": 27}}], "zero_point_energy_meV_per_atom": 30.3, "vibrational_free_energy_meV_per_atom": {"50 K": 29, "100 K": 24, "200 K": 1, "298 K": -33, "600 K": -178, "1000 K": -431}, "vibrational_entropy_J_per_K_mol_atoms": {"50 K": 6.3, "100 K": 14.9, "200 K": 28.2, "298 K": 37.2, "600 K": 54.0, "1000 K": 66.6}, "isochoric_heat_capacity_J_per_K_mol_atoms": {"50 K": 8.9, "100 K": 16.1, "200 K": 21.7, "298 K": 23.4, "600 K": 24.5, "1000 K": 24.8}, "isochoric_specific_heat_at_298_K_J_per_g_K": 0.3, "mean_on_site_force_constant_N_per_m": {"Cu": 60, "Hg": 64, "Ge": 201, "Se": 134, "S": 134}, "rms_displacement_along_one_axis_at_298_K_Å": {"Cu": 0.135, "Hg": 0.151, "Ge": 0.093, "Se": 0.104, "S": 0.103}, "rms_displacement_along_one_axis_at_0_K_Å": {"Cu": 0.055, "Hg": 0.045, "Ge": 0.041, "Se": 0.043, "S": 0.051}, "rms_displacement_by_axis_at_298_K_Å": {"Cu": {"a": 0.138, "b": 0.126, "c": 0.141}, "Hg": {"a": 0.162, "b": 0.135, "c": 0.154}, "Ge": {"a": 0.095, "b": 0.092, "c": 0.091}, "Se": {"a": 0.111, "b": 0.1, "c": 0.102}, "S": {"a": 0.101, "b": 0.102, "c": 0.106}}}, "structure": {"cell": {"a": 7.966, "b": 8.006, "c": 10.794}, "sites": [["Cu", "8b", 0.25, 0.25, 0], ["Hg", "4a", 0, 0, 0.2334], ["Ge", "4a", 0, 0, 0.7306], ["Se", "8c", 0, 0.2288, 0.8725], ["S", "8d", 0.2246, 0, 0.6008]], "relaxed_in": "r²SCAN", "starting_structure": "a calculated one from the Open Quantum Materials Database"}, "ground_state": {"method": "r²SCAN", "program": "dft", "energy_above_hull_meV_per_atom": 23, "magnetic_order": "none"}, "notes_on_the_results": {"notes": ["For the interpolation, each force constant is shared among its pair's periodic images, with weights that fall as the seventh power of their distance, and the shares are then adjusted to meet Born and Huang's conditions of rotational invariance and zero stress. That leaves the modes at the superlattice's own wavevectors as they were calculated.", "With so small a gap the electrons are smeared by 0.15 eV, as a metal's are, which can put some of them across it.", "The band gap in r²SCAN is too small for Born charges, so the LO–TO splitting is left out near Γ, and the top of each band of modes may be too low. So may the highest frequency, and any gap between the bands may be too wide or not be real.", "The zone's boundary is listed only where a wave doubles the cell. The softest mode there has 79% of its kinetic energy on Hg, and moves the atoms mostly along a. Hg moves furthest.", "The dispersion's lines are in the reciprocal axes of the conventional cell, and run from Γ up to the wave that doubles the primitive cell. A point with * is interpolated, which is least sure for the lowest branches, and can make a real mode imaginary, or an imaginary one real. Without the LO–TO splitting, its longitudinal modes may be too low at ζ = 0, and any interpolated point is less sure."]}, "run_times": {"this_property": ["r²SCAN single point (8 atoms, 576 k-points): 50 s on 4 vCPUs (AMD EPYC).", "r²SCAN single point, 62 runs: from 25 s (8 atoms, 576 k-points) to 95 s (16 atoms, 288 k-points) on 16 vCPUs (AMD EPYC), summing to 61 min.", "phonopy, phonon spectrum and thermal properties from given force constants (8 atoms): 2 s on 4 vCPUs (AMD EPYC).", "phonopy, phonon spectrum and thermal properties from given force constants (8 atoms): 1 s on 1 vCPU (Intel Xeon).", "phonopy, phonon density of states from given force constants (8 atoms): 1 s on 1 vCPU (Intel Xeon).", "phonopy, phonon dispersion from given force constants (8 atoms): 1 s on 1 vCPU (Intel Xeon).", "Together these used 16 vCPU-hours."]}}